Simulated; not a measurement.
{"subject": "GaN with O on 6.25% of the N sites (2.7×10²¹ cm⁻³)", "series": ["Dopants on 6.25% of the N sites of GaN (2.7×10²¹ cm⁻³)", "O on N in GaN"], "host": {"name": "GaN", "space_group": "P6_3mc", "conventional_vectors_ang": {"a": [1.592, 2.757, 0.0], "b": [1.592, -2.757, 0.0], "c": [0.0, 0.0, -5.184]}, "about": "Its lattice was relaxed beforehand in our DFT code, with r²SCAN.", "conduction_edge_at": "Γ", "valence_edge_at": "Γ"}, "cell": {"about": "One neutral dopant in a periodic cell with the undoped lattice, so the dopants form an ordered array, all of them substitutional, with no pairs, clusters or compensating defects. It doesn't show whether so much can be dissolved, or how much of it would be active in a real sample. In particular, one neutral dopant can't form a negative DX centre by taking another's electron.", "formula": "Ga16N15O", "nearest_dopants_apart_ang": 6.4, "vectors_ang": [[3.184, -5.515, 0.0], [-3.184, -5.515, 0.0], [0.0, 0.0, -10.369]]}, "structure": {"method": "r²SCAN in VASP 6.6.1 (our patched build), on a k-mesh of 4×4×4, shifted off Γ, with our own optimiser. PBEsol first relaxed 6 starts with no symmetry in a cell of 72 atoms: the dopant on its site, with its neighbours moved out or in, with a bond broken in either of two ways, and shaken. r²SCAN then relaxed the lowest few there, each with the symmetry that it nearly had, and the best once more with no symmetry and a bond stretched. The lowest, and up to three others that might be lower at this concentration, were then relaxed in this cell. A form with less symmetry is taken only if it's lower by about 0.03 eV. In r²SCAN, a dopant whose valence differs from the replaced atom's began with a moment, and unless one is given lost it, or was lower without it. A hybrid's own relaxation, which wasn't run, might trap a carrier that this leaves free.", "site": "N site, beside 4 Ga", "point_group": "3m", "keeps_the_site's_symmetry": true, "dopant's_move_ang": 0.03, "bonds_ang": ["Ga 2.004", "Ga 2.004", "Ga 2.004", "Ga 2.009"], "the_replaced_atom's_bonds_ang": ["Ga 1.946", "Ga 1.946", "Ga 1.946", "Ga 1.954"], "atoms_near_the_dopant_ang": ["O 0.000 0.000 0.000", "Ga 0.000 1.882 0.688", "Ga -1.630 -0.941 0.688", "Ga 1.630 -0.941 0.688", "Ga 0.000 0.000 -2.009", "N 0.000 1.844 -2.566", "N -1.597 -0.922 -2.566", "N 1.597 -0.922 -2.566"]}, "lattice_strain": {"method": "r²SCAN in VASP 6.6.1 (our patched build): the doped cell's stress, less the undoped cell's and corrected for the plane waves' cutoff and the forces left on its atoms, over the host's stiffness. This is the strain that would free the cell, to first order, averaged over the dopant's orientations. It includes the free carriers' own effect. The bands below are at the undoped lattice, and the gap's further change is the undoped host's under this strain, in r²SCAN.", "known_error": "Against measured lattices, for 17 dopants in Si, Ge, diamond, GaAs, GaSb and two oxides, the median error in the strain over the dopants' density was 0.25 Å³, or 9%, with every sign right, which passed our check. In those oxides, Nb's in SrTiO₃ was 1% too large, and Sn's in In₂O₃ 37% too small. It has no layered host.", "mean_linear_strain_percent": 0.407, "by_axis_percent": {"across c": 0.344, "along c": 0.533}, "linear_strain_over_the_dopants'_density_ang3": 1.48, "gap's_further_change_eV": -0.091}, "bands": {"method": "Each method is a self-consistent run in VASP 6.6.1 (our patched build) on the structure above, with a Gaussian smearing of 0.08 eV and no spin–orbit coupling. Our own script unfolds its orbitals by projecting them on the host's Bloch states. A doped cell's band edge is where most of the weight of the host's edge state has gone, so the dopant's own states may lie in the gap beyond it. Where the dopant splits degenerate states, an edge or valley is the mean of those that fold onto one k-point of the cell. Changes are from the same cell with no dopant, and an edge's own shift is against the mean potential at the cores of the host's atoms beyond the dopant's neighbours. A share on an atom is that of the weight within all the atoms' spheres. Carriers count as free where over half of their orbital (or 35%, if that gives a whole number of them) lies on the host's few states nearest the edge, or nearly all on its nearest dozen, and the edge itself holds some. Two filled orbitals that share one such state evenly count as one. The plane waves reach 430 eV, with the PAW files Ga_d_GW, N_GW and O_GW. The undoped host's Fermi surface for that many carriers comes from fine k-meshes of its primitive cell, in the same method, at 0 K, and gives the rigid bands' values. The unfolded band's shift and slope at one pair of k-points then give the values with the dopant, and those with the same carriers in a uniform background in its place. Those points lie away from the array's Bragg planes, on HSE06's surface for the nearest of 0.5, 1, 2 or 3 carriers in the cell. An ordered array also slows an orbital just by mixing in the host's states that it folds nearby, as a random alloy wouldn't. So the slope is divided by that which the same mixture of up to 14 of the nearest would have in the rigid bands. The Fermi level and the edges keep the array's repulsion between those states, except among nearly level ones, whose mean is taken. The optical mass is ne²/ε₀ωp², with ωp unscreened, so a measured plasma edge lies lower by about √ε∞. It has no enhancement by phonons. None of these functionals has the carriers' dynamical screening, which narrows a real doped crystal's gap, and only the hybrid has part of their exchange. The absorption edge is the lowest vertical transition that the carriers don't block, whether or not it's allowed, with no excitons or band tails. The band that holds no carriers is taken to shift as its edge does.", "known_error": "The masses missed our check against measured plasma energies: for 10 pairs of host and dopant, HSE06's median error was 32%, and the meta-GGAs' 19 to 34%. In HSE06, Mo in In₂O₃ got no mass, and counts as a miss. P in Ge was within 1%, Sn in In₂O₃ about 10% too light, C in GaAs 45% too heavy, and Nb in SrTiO₃ 65% too light. Two labs' masses for Al in ZnO themselves differ by a factor of 1.8. The rise of the absorption edge, or of the Fermi level over the valence edge, missed our check: for 10 donors in oxides and GaN, HSE06's was always above the measured one, by a median of 0.24 eV, or 82%, and the meta-GGAs' by 0.23 to 0.29 eV. It had the right order in 39 of the 41 pairs of one lab's samples that differ by over 0.05 eV. The gap's narrowing by carriers missed our check: for Si in β-Ga₂O₃ and Zn in GaAs, HSE06 gave only about 12% of that inferred from measurements, and the meta-GGAs about 5%. In our tests on F in ZnO and Al in Si, a cutoff of 620 eV with finer grids moved the meta-GGAs' change of gap, Fermi level and mass by at most 1%. For Al in 54 atoms of Si, a finer k-mesh moved HSE06's by 3%, 1% and under 1%. The array's shape matters. For 147 dopants in two shapes of cell, scaled to one concentration, r²SCAN's change of gap differed by a median of 0.012 eV (28% of it), and for one in ten by over 0.04 eV, or more than its own size. Between two shapes of cell, for 120 donors and acceptors in r²SCAN, the dopant's effect on the Fermi level differed by a median of 0.006 eV (2% of its depth), and for one in ten by over 0.04 eV (9%). Its effect on the mass differed by under 4% of the mass for nine in ten.", "HSE06, a screened hybrid": {"k_mesh": "3×3×3, through Γ", "spin": "It was run without spin.", "outcome": "Each dopant gives 1 free electron to the host's conduction band, or 2.7×10²¹ cm⁻³.", "undoped_gap_eV": 3.199, "gap_change_eV": -0.555, "conduction_edge": {"shift_eV": -0.661, "weight_kept_percent": 88, "on_the_dopant_percent": 6.6, "split_between": [{"shift_eV": -0.661, "weight_percent": 88}, {"shift_eV": 1.321, "weight_percent": 11}]}, "valence_edge": {"shift_eV": -0.106, "weight_kept_percent": 91, "on_the_dopant_percent": 0.7}, "free_electrons": {"with_the_dopant": {"fermi_level_above_the_conduction_edge_eV": 1.913, "fermi_level_above_the_valence_edge_eV": 4.557, "absorption_edge's_rise_eV": 1.694, "optical_mass_in_electron_masses": 0.558, "unscreened_plasma_energy_eV": 2.6}, "undoped_in_a_uniform_background": {"gap_change_eV": -0.26, "fermi_level_above_the_conduction_edge_eV": 1.992, "absorption_edge's_rise_eV": 2.067, "optical_mass_in_electron_masses": 0.59, "unscreened_plasma_energy_eV": 2.53}, "undoped_with_rigid_bands": {"fermi_level_above_the_conduction_edge_eV": 1.897, "absorption_edge's_rise_eV": 2.232, "optical_mass_in_electron_masses": 0.613, "optical_mass_by_axis": {"across c": 0.639, "along c": 0.567}, "unscreened_plasma_energy_eV": 2.49, "states_at_the_fermi_level_per_eV_cm3": 3.6e+21}}, "band_at_the_fermi_surface": {"slope_over_the_undoped_band's": 1.1, "with_only_the_seven_nearest_put_down_to_the_array": 1.06, "with_the_array's_own_slowing": 0.99, "weight_kept_percent": 78, "on_the_dopant_percent": 9.7, "mostly_in_its_shell": "s", "on_the_replaced_atom_when_undoped_percent": 4.1}, "notes": ["The dopant's effect on the Fermi level's depth is uncertain. Against the uniform background it's -0.08 eV by the sampled k-points, but -0.14 eV by the two cells' own k-meshes, of a depth of 1.91 eV."]}, "r²SCAN, a meta-GGA": {"k_mesh": "6×6×6, shifted off Γ", "spin": "It was run without spin.", "outcome": "Each dopant gives 1 free electron to the host's conduction band, or 2.7×10²¹ cm⁻³.", "undoped_gap_eV": 2.327, "gap_change_eV": -0.326, "conduction_edge": {"shift_eV": -0.423, "weight_kept_percent": 91, "on_the_dopant_percent": 5.7, "split_between": [{"shift_eV": -0.423, "weight_percent": 91}, {"shift_eV": 1.423, "weight_percent": 8}]}, "valence_edge": {"shift_eV": -0.097, "weight_kept_percent": 90, "on_the_dopant_percent": 0.7}, "free_electrons": {"with_the_dopant": {"fermi_level_above_the_conduction_edge_eV": 1.831, "fermi_level_above_the_valence_edge_eV": 3.832, "absorption_edge's_rise_eV": 1.827, "optical_mass_in_electron_masses": 0.611, "unscreened_plasma_energy_eV": 2.49}, "undoped_in_a_uniform_background": {"gap_change_eV": -0.053, "fermi_level_above_the_conduction_edge_eV": 1.897, "absorption_edge's_rise_eV": 2.165, "optical_mass_in_electron_masses": 0.637, "unscreened_plasma_energy_eV": 2.44}, "undoped_with_rigid_bands": {"fermi_level_above_the_conduction_edge_eV": 1.883, "absorption_edge's_rise_eV": 2.205, "optical_mass_in_electron_masses": 0.638, "optical_mass_by_axis": {"across c": 0.663, "along c": 0.593}, "unscreened_plasma_energy_eV": 2.44, "states_at_the_fermi_level_per_eV_cm3": 3.7e+21}, "rigid_bands'_change_with_spin_orbit_coupling": {"fermi_level's_depth_eV": -0.001, "optical_mass_percent": 0}}, "band_at_the_fermi_surface": {"slope_over_the_undoped_band's": 1.04, "with_only_the_seven_nearest_put_down_to_the_array": 1.02, "with_the_array's_own_slowing": 0.96, "weight_kept_percent": 81, "on_the_dopant_percent": 9.0, "mostly_in_its_shell": "s", "on_the_replaced_atom_when_undoped_percent": 4.1}, "notes": ["The dopant's effect on the Fermi level's depth is uncertain, as another method's note shows."]}, "TASK, a meta-GGA made for band gaps": {"k_mesh": "6×6×6, shifted off Γ", "spin": "It was run without spin.", "outcome": "Each dopant gives 1 free electron to the host's conduction band, or 2.7×10²¹ cm⁻³.", "undoped_gap_eV": 2.987, "gap_change_eV": -0.377, "conduction_edge": {"shift_eV": -0.478, "weight_kept_percent": 91, "on_the_dopant_percent": 5.8, "split_between": [{"shift_eV": -0.478, "weight_percent": 91}, {"shift_eV": 1.464, "weight_percent": 8}]}, "valence_edge": {"shift_eV": -0.1, "weight_kept_percent": 90, "on_the_dopant_percent": 0.6}, "free_electrons": {"with_the_dopant": {"fermi_level_above_the_conduction_edge_eV": 1.85, "fermi_level_above_the_valence_edge_eV": 4.459, "absorption_edge's_rise_eV": 1.8, "optical_mass_in_electron_masses": 0.577, "unscreened_plasma_energy_eV": 2.56}, "undoped_in_a_uniform_background": {"gap_change_eV": -0.101, "fermi_level_above_the_conduction_edge_eV": 1.92, "absorption_edge's_rise_eV": 2.146, "optical_mass_in_electron_masses": 0.6, "unscreened_plasma_energy_eV": 2.51}, "undoped_with_rigid_bands": {"fermi_level_above_the_conduction_edge_eV": 1.897, "absorption_edge's_rise_eV": 2.225, "optical_mass_in_electron_masses": 0.603, "optical_mass_by_axis": {"across c": 0.629, "along c": 0.556}, "unscreened_plasma_energy_eV": 2.51, "states_at_the_fermi_level_per_eV_cm3": 3.5e+21}}, "band_at_the_fermi_surface": {"slope_over_the_undoped_band's": 1.04, "with_only_the_seven_nearest_put_down_to_the_array": 1.02, "with_the_array's_own_slowing": 0.96, "weight_kept_percent": 82, "on_the_dopant_percent": 8.8, "mostly_in_its_shell": "s", "on_the_replaced_atom_when_undoped_percent": 4.0}, "notes": ["The dopant's effect on the Fermi level's depth is uncertain, as another method's note shows."]}, "LAK, a meta-GGA made for gaps and bonding": {"k_mesh": "6×6×6, shifted off Γ", "spin": "It was run without spin.", "outcome": "Each dopant gives 1 free electron to the host's conduction band, or 2.7×10²¹ cm⁻³.", "undoped_gap_eV": 2.704, "gap_change_eV": -0.348, "conduction_edge": {"shift_eV": -0.443, "weight_kept_percent": 90, "on_the_dopant_percent": 5.7, "split_between": [{"shift_eV": -0.443, "weight_percent": 90}, {"shift_eV": 1.428, "weight_percent": 9}]}, "valence_edge": {"shift_eV": -0.095, "weight_kept_percent": 90, "on_the_dopant_percent": 0.7}, "free_electrons": {"with_the_dopant": {"fermi_level_above_the_conduction_edge_eV": 1.797, "fermi_level_above_the_valence_edge_eV": 4.154, "absorption_edge's_rise_eV": 1.767, "optical_mass_in_electron_masses": 0.6, "unscreened_plasma_energy_eV": 2.51}, "undoped_in_a_uniform_background": {"gap_change_eV": -0.051, "fermi_level_above_the_conduction_edge_eV": 1.865, "absorption_edge's_rise_eV": 2.131, "optical_mass_in_electron_masses": 0.624, "unscreened_plasma_energy_eV": 2.46}, "undoped_with_rigid_bands": {"fermi_level_above_the_conduction_edge_eV": 1.853, "absorption_edge's_rise_eV": 2.171, "optical_mass_in_electron_masses": 0.625, "optical_mass_by_axis": {"across c": 0.649, "along c": 0.583}, "unscreened_plasma_energy_eV": 2.46, "states_at_the_fermi_level_per_eV_cm3": 3.6e+21}}, "band_at_the_fermi_surface": {"slope_over_the_undoped_band's": 1.04, "with_only_the_seven_nearest_put_down_to_the_array": 1.01, "with_the_array's_own_slowing": 0.96, "weight_kept_percent": 81, "on_the_dopant_percent": 8.8, "mostly_in_its_shell": "s", "on_the_replaced_atom_when_undoped_percent": 4.0}, "notes": ["The dopant's effect on the Fermi level's depth is uncertain, as another method's note shows."]}, "agreement": "The methods agree on the number of free carriers. At the undoped lattice the gap narrows in HSE06, r²SCAN, TASK and LAK. Against the rigid bands', the optical mass falls in HSE06, and changes by no more than 8% in r²SCAN, TASK and LAK. That difference may be due to the correction for the array, rather than to the functionals."}, "run_times": ["PBEsol relaxation of a doped cell in VASP, 6 runs (72 atoms): 216 to 376 s each on 8 vCPUs (AMD EPYC, Intel Xeon).", "r²SCAN relaxation of a doped cell in VASP, 3 runs (72 atoms): 370 to 8,642 s each on 32 vCPUs (AMD EPYC).", "r²SCAN relaxation of a doped cell in VASP (32 atoms): 425 s on 16 vCPUs (AMD EPYC).", "r²SCAN bands of the doped cell in VASP (32 atoms): 507 s on 16 vCPUs (AMD EPYC).", "r²SCAN stress of the doped cell in VASP (32 atoms): 694 s on 16 vCPUs (AMD EPYC).", "r²SCAN stress of the undoped cell in VASP (32 atoms): 796 s on 16 vCPUs (AMD EPYC).", "r²SCAN bands of the undoped cell in VASP (32 atoms): 345 s on 16 vCPUs (AMD EPYC).", "r²SCAN bands of the undoped cell with carriers in a uniform background in VASP (32 atoms): 261 s on 16 vCPUs (AMD EPYC).", "TASK bands of the doped cell in VASP (32 atoms): 604 s on 16 vCPUs (AMD EPYC).", "TASK bands of the undoped cell in VASP (32 atoms): 553 s on 16 vCPUs (AMD EPYC).", "TASK bands of the undoped cell with carriers in a uniform background in VASP (32 atoms): 440 s on 16 vCPUs (AMD EPYC).", "LAK bands of the doped cell in VASP (32 atoms): 509 s on 16 vCPUs (Intel Xeon).", "LAK bands of the undoped cell in VASP (32 atoms): 384 s on 16 vCPUs (AMD EPYC).", "LAK bands of the undoped cell with carriers in a uniform background in VASP (32 atoms): 401 s on 16 vCPUs (AMD EPYC).", "HSE06 bands of the doped cell in VASP (32 atoms): 3,152 s on 32 vCPUs (AMD EPYC).", "HSE06 bands of the undoped cell in VASP (32 atoms): 2,737 s on 32 vCPUs (AMD EPYC).", "HSE06 bands of the undoped cell with carriers in a uniform background in VASP (32 atoms): 2,356 s on 32 vCPUs (AMD EPYC)."]}